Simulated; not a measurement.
{"material": "amorphous Ge₄₆Ga₁₂As₁₁Se₃₁", "nominal_atomic_percent": {"As": 11.0, "Ga": 12.0, "Ge": 46.0, "Se": 31.0}, "how_its_cells_were_made": "A learned potential (a NEP) cooled 6 melts of about 100 atoms (starting temperature 1200 K) at 0.7 K/ps, under 0.3 GPa, and another, PET-MAD, annealed them. VASP, in r²SCAN+rVV10 without spin, then relaxed each glass's atoms and volume at 0 K. The melts were cooled under a load, which was chosen to bring six trial glasses near their measured densities. So fast a quench leaves more disorder than a real glass has, and the composition may really crystallise or unmix.", "cell": "Number 6 of 6. One cell's values scatter about the glass's.", "atoms_in_the_cell": {"As": 11, "Ga": 13, "Ge": 47, "Se": 32}, "structure": {"method": "A learned potential's quench, last relaxed in r²SCAN+rVV10 by our DFT code.", "cubic_cell_side_angstrom": 13.682, "positions_angstrom": {"As": [[10.34, 3.89, 11.67], [7.65, 2.14, 6.52], [11.52, 5.62, 5.92], [13.36, 10.41, 0.49], [12.96, 9.1, 10.08], [5.28, 0.24, 12.16], [1.57, 13.45, 12.8], [10.59, 10.72, 8.02], [2.91, 10.77, 0.08], [0.49, 3.09, 0.58], [11.78, 3.37, 9.81]], "Ga": [[4.4, 4.47, 9.79], [10.27, 1.64, 1.81], [11.22, 11.56, 0.22], [4.92, 12.92, 5.74], [11.31, 1.57, 5.7], [4.51, 11.61, 12.06], [0.02, 6.73, 5.52], [2.06, 10.14, 5.74], [5.92, 2.14, 8.18], [8.49, 6.94, 3.52], [3.37, 5.06, 13.11], [1.43, 0.06, 7.59], [7.84, 12.54, 1.65]], "Ge": [[10.44, 11.55, 4.22], [13.62, 9.16, 2.66], [12.83, 13.45, 9.91], [9.29, 8.78, 8.67], [10.58, 1.06, 9.67], [13.55, 8.67, 12.42], [11.34, 0.16, 3.68], [2.93, 2.98, 0.68], [10.85, 6.27, 11.97], [3.03, 0.81, 9.42], [3.57, 8.62, 10.51], [8.22, 4.64, 10.57], [8.35, 10.94, 5.53], [3.79, 3.63, 2.98], [2.32, 8.7, 12.6], [11.07, 7.51, 9.84], [11.68, 11.23, 10.14], [7.53, 0.03, 13.18], [10.47, 7.6, 4.84], [11.07, 3.99, 2.16], [5.79, 11.52, 2.31], [0.94, 1.87, 4.35], [8.81, 8.6, 6.3], [5.38, 7.53, 1.57], [2.4, 5.69, 3.7], [6.3, 1.11, 4.58], [9.65, 0.84, 7.39], [8.71, 12.24, 7.6], [8.03, 4.32, 5.34], [10.42, 3.68, 4.58], [6.24, 3.43, 3.61], [7.25, 6.4, 12.08], [0.06, 0.69, 0.81], [7.11, 12.12, 9.55], [3.77, 7.71, 3.42], [11.97, 9.55, 4.51], [6.04, 11.0, 4.68], [5.22, 8.74, 5.11], [11.0, 5.35, 8.41], [8.86, 13.34, 11.07], [4.96, 9.79, 0.79], [2.99, 7.16, 8.54], [5.68, 5.52, 0.05], [8.98, 5.29, 1.79], [7.03, 3.89, 1.33], [3.66, 0.62, 0.26], [6.01, 8.33, 11.1]], "Se": [[0.14, 13.47, 3.15], [5.19, 13.46, 8.15], [3.22, 2.24, 4.83], [7.05, 9.49, 9.25], [13.65, 3.55, 3.05], [1.99, 5.54, 6.05], [7.37, 8.67, 2.37], [3.86, 9.22, 7.07], [11.51, 0.33, 13.55], [2.45, 12.55, 5.61], [8.6, 5.26, 8.3], [1.34, 1.93, 11.81], [9.13, 7.09, 13.53], [3.62, 2.93, 8.09], [6.56, 10.18, 12.67], [13.54, 9.11, 6.36], [4.26, 13.41, 2.43], [2.45, 5.14, 10.94], [13.63, 2.05, 6.5], [9.9, 11.11, 11.87], [8.29, 2.28, 13.67], [8.39, 0.43, 3.42], [6.93, 7.08, 5.67], [0.08, 6.74, 3.02], [2.38, 6.97, 0.57], [6.36, 3.04, 10.52], [5.33, 6.31, 8.65], [12.92, 6.44, 13.06], [2.3, 9.77, 3.29], [9.67, 10.87, 1.93], [3.5, 10.95, 10.0], [13.22, 12.35, 7.72]]}}, "density": {"method": "The volume that VASP's r²SCAN+rVV10 gave after the learned potential's quench.", "known_error": "It was about 4% under the measured density in 32 chalcogenide glasses and films.", "g_per_cm3": 4.97}, "thermal_conductivity": {"method": "Calculated by the harmonic theory of Allen and Feldman, in r²SCAN+rVV10 without spin, by our plane-wave PAW DFT code. That relaxed the cell's atoms again at its volume, to 0.003 eV/Å, and found its force constants by perturbation theory, at 420 eV and Γ. They were interpolated to 4×4×4 wavevectors. The long-ranged forces of the Born charges are left out in this cell, where the filled and empty levels at that k-point, which may be a defect's, lie within 0.5 eV, and the levels there are smeared by 0.05 eV. A mode's diffusivity sums its couplings to the others by the heat flux, and we gave that sum's delta function a Gaussian's standard deviation of 0.49 meV, which is four spacings of the lower half of the modes. The modes have Bose–Einstein statistics, and the structure is frozen at every temperature. Anharmonicity, the long free paths of sound waves, any electrons' heat and a film's interfaces are left out.", "known_error": "It usually reads low, and it failed its check on changes. For about 35 chalcogenide glasses and films at room temperature, it gave a median of about 0.75 of the measured value, and 0.6 to 1.15 for eight in ten. Most bulk selenides read about 0.7, as did Ge₂Sb₂Te₅, the best-measured film, while one laboratory's films and two Te-rich glasses mostly read high. It followed the changes among bulk Ge–Ga–Se glasses, but among like tellurides it did worse than assuming none. Other temperatures are unchecked, and many such glasses soften or crystallise below 600 K.", "at_300_k_w_per_m_k": 0.262, "along_x_y_and_z_at_300_k_w_per_m_k": [0.272, 0.255, 0.259], "by_temperature_w_per_m_k": {"100 K": 0.225, "150 K": 0.246, "200 K": 0.255, "250 K": 0.259, "300 K": 0.262, "400 K": 0.265, "500 K": 0.266, "600 K": 0.267}}, "run_times": ["r²SCAN+rVV10 relaxation, perturbation theory and Allen–Feldman sums in our DFT code (103 atoms): 3,216 s on 16 vCPUs (AMD EPYC)."]}